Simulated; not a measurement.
{"formula": "Ga2PaBr6", "space_group": "R-3", "property": "Bader charges", "method": {"name": "r²SCAN+rVV10, with Bader's analysis of the density", "program": "our DFT code", "known_error": "In our tests on over 100 crystals, our DFT code's and VASP's mean charges of an element differed by 0.01 e in the median, and by about 0.3 e at most, in perchlorates, where our DFT code's match a calculation with all the electrons."}, "notes": ["A Bader charge is not an oxidation state: in a salt it's usually smaller, and in an alloy it also counts how the atoms share the space.", "Our own script averages the atoms' charges, and gives any maximum of the density on a bond between two like atoms of a non-metal or metalloid to those atoms.", "The values leave out spin–orbit coupling.", "The remaining notes are on the crystal's structure and ground state.", "Few compounds of Pa have been made, so a missing competing phase is likelier than usual.", "A partly filled 5f shell has several states in r²SCAN, and a calculation can end in one that is up to 0.1 eV per atom above the lowest, with another gap and another ranking of the magnetic orders.", "r²SCAN puts the filled 5f levels of protactinium too high and the empty ones too low, so the real gap may be much wider than r²SCAN's, as it was by 1.5 to 2 eV in our tests of three dioxides.", "With spin–orbit coupling a gap in r²SCAN+rVV10 is usually too narrow, so it needn't be nearer the real one than the gap without.", "r²SCAN+rVV10 can choose the wrong magnetic order, or give one to a crystal that really has none."], "caution": "The crystal's structure or ground state is in some doubt; see the notes after the results.", "structure": {"cell": {"a": 7.489, "c": 19.039}, "sites": [["Ga", "6c", 0, 0, 0.2081], ["Pa", "3a", 0, 0, 0], ["Br", "18f", 0.0035, 0.4103, 0.7542]], "relaxed_in": "r²SCAN+rVV10", "starting_structure": "a calculated one from the Alexandria database"}, "values": {"mean_charges_e": {"Ga": 0.7, "Pa": 2.3, "Br": -0.62}, "mean_basin_volumes_Å3": {"Ga": 27.0, "Pa": 20.5, "Br": 38.8}}, "ground_state": {"method": "r²SCAN+rVV10", "program": "our DFT code", "energy_above_hull_meV_per_atom": 78, "magnetic_order": "ferromagnetic", "kind_of_order_is_decided_in_this_method": false}, "notes_on_the_results": {"notes": ["The remaining notes are on the crystal's structure and ground state.", "The ground state's moments on protactinium are the spins alone, without the orbital moments that spin–orbit coupling brings. The real moments on protactinium, and their order, may be quite different, or they may vanish.", "The magnetic order is undecided, since the lowest states are too close to rank with confidence. The spins lie 7.5 Å or more apart and hardly couple, so they would be paramagnetic at all but the lowest temperatures.", "The gap depends on the order: in r²SCAN+rVV10 and on the same k-points, another state, with opposed spins and no net moment, has a gap that is 0.08 eV wider."]}, "run_times": {"this_property": ["Our DFT code, r²SCAN+rVV10 single point with Bader charges (9 atoms, 128 k-points, spin-polarised): 39 s on 16 vCPUs (Intel Xeon)."]}}